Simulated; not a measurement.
{"formula": "SrRuZn3", "space_group": "Pm-3m", "property": "electric field gradients and quadrupole couplings", "method": {"name": "r²SCAN", "program": "dft", "known_error": "In our tests on 74 crystals, 83 quadrupole couplings of various elements lay typically 10% from the measured ones, and within 25% four times in five, though small ones can be far off."}, "notes": ["The gradients are for atoms at rest. Vzz is the tensor's principal value of largest size. A coupling is the size of eQVzz/h, for the isotope's tabulated quadrupole moment Q (Stone, IAEA, INDC(NDS)-0833, 2021)."], "values": {"sites": {"Sr": {"Vzz_1e21_V_per_m2": 0.0}, "Ru": {"Vzz_1e21_V_per_m2": 0.0}, "Zn": {"Vzz_1e21_V_per_m2": -9.62, "asymmetry": 0.0, "Vzz_axis": "along ⟨100⟩ (towards a neighbouring Ru)", "isotope": "67Zn", "quadrupole_coupling_size_MHz": 28.4, "highest_NQR_line_MHz": 8.51}}}, "structure": {"cell": {"a": 4.791}, "sites": [["Sr", "1a", 0, 0, 0], ["Ru", "1b", 0.5, 0.5, 0.5], ["Zn", "3c", 0, 0.5, 0.5]], "relaxed_in": "r²SCAN", "starting_structure": "a calculated one from the Alexandria database"}, "ground_state": {"method": "r²SCAN", "program": "dft", "energy_above_hull_meV_per_atom": 69, "magnetic_order": "none"}, "notes_on_the_results": {"notes": ["Among the atoms of Zn, Vzz lies along 3 different directions."]}, "run_times": {"this_property": ["r²SCAN single point with electric field gradients, 2 runs (5 atoms): 10 s (3,456 k-points) and 13 s (13×13×13 k-mesh) on 4 vCPUs."]}}